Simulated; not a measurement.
{"formula": "C16H13N3O5S", "space_group": "P-1", "property": "refractive index and optical absorption", "method": {"name": "r²SCAN+rVV10 by independent particles, moved to HSE06's gap, without excitons, local fields, phonons or spin–orbit coupling", "program": "dft", "known_error": "In our tests on three crystals of molecules or rare-gas atoms the refractive index was 6 to 9% too high, partly because their relaxed cells are denser than the measured ones."}, "notes": ["Local fields, which are strong in a molecule or a molecular ion, would lower the index most along its bonds, and can halve the birefringence, though they hardly changed a carbonate's.", "The onsets rest on HSE06's gap, which is too narrow in such crystals, and leave out excitons, which lower a real edge and so take back much of that error, or reverse it. In our two tests, that gap lay 0.3 and 0.4 eV above the measured edge of absorption.", "Coordinates of k are in the reciprocal axes of the conventional cell.", "The remaining notes are on the crystal's structure and ground state.", "In a crystal of molecules, the gap in r²SCAN+rVV10 was typically 35 to 45% narrower than by G₀W₀ in our tests."], "values": {"refractive_index_at_long_wavelengths": 1.85, "electronic_permittivity": 3.42, "refractive_index_at_589_nm": 1.92, "refractive_index_at_589_nm_by_polarisation": {"at 30° from b": 1.55, "at 26° from a": 2.0, "at 8° from c": 2.17}, "birefringence_at_long_wavelengths": 0.512, "birefringence_at_589_nm": 0.616, "abbe_number": 14, "onset_of_direct_absorption_at_1_per_μm_eV": 3.23, "onset_above_band_gap_eV": 0.02, "onset_of_direct_absorption_at_10_per_μm_eV": 3.9, "direct_absorption_at_589_nm_per_μm": 0, "efficiency_of_an_ideal_solar_cell_0.5_μm_thick_by_direct_absorption_percent": 2.6}, "structure": {"cell": {"a": 5.82, "b": 7.24, "c": 17.636, "alpha": 78.03, "beta": 88.53, "gamma": 84.35}, "sites": [["C", "2i", 0.0109, 0.4071, 0.1867], ["C", "2i", 0.0213, 0.9079, 0.1399], ["C", "2i", 0.0773, 0.2543, 0.5022], ["C", "2i", 0.0731, 0.8345, 0.4439], ["C", "2i", 0.0779, 0.6128, 0.883], ["C", "2i", 0.1113, 0.643, 0.7444], ["C", "2i", 0.1504, 0.2123, 0.6597], ["C", "2i", 0.1654, 0.1823, 0.7445], ["C", "2i", 0.1603, 0.1335, 0.9015], ["C", "2i", 0.269, 0.3225, 0.5284], ["C", "2i", 0.2905, 0.6861, 0.8817], ["C", "2i", 0.3055, 0.3035, 0.6072], ["C", "2i", 0.3253, 0.7131, 0.7453], ["C", "2i", 0.3547, 0.1974, 0.8612], ["C", "2i", 0.3599, 0.2207, 0.7811], ["C", "2i", 0.4154, 0.7389, 0.8139], ["H", "2i", 0.015, 0.4267, 0.0632], ["H", "2i", 0.0436, 0.2692, 0.4412], ["H", "2i", 0.0383, 0.6271, 0.6906], ["H", "2i", 0.1427, 0.926, 0.3295], ["H", "2i", 0.1735, 0.9635, 0.1102], ["H", "2i", 0.1746, 0.4657, 0.1878], ["H", "2i", 0.15, 0.1168, 0.9639], ["H", "2i", 0.2258, 0.8932, 0.4585], ["H", "2i", 0.3895, 0.3899, 0.4863], ["H", "2i", 0.4501, 0.362, 0.628], ["H", "2i", 0.4229, 0.1998, 0.1854], ["H", "2i", 0.4981, 0.2313, 0.8921], ["H", "2i", 0.51, 0.2693, 0.7483], ["O", "2i", 0.2782, 0.6616, 0.0144], ["O", "2i", 0.3343, 0.8068, 0.5951], ["O", "2i", 0.3552, 0.4161, 0.3394], ["O", "2i", 0.375, 0.0827, 0.3316], ["O", "2i", 0.4276, 0.221, 0.0484], ["N", "2i", 0.0212, 0.8828, 0.2168], ["N", "2i", 0.0318, 0.853, 0.3683], ["N", "2i", 0.3871, 0.7104, 0.9539], ["S", "2i", 0.4961, 0.7601, 0.6593]], "relaxed_in": "r²SCAN+rVV10", "starting_structure": "a measured one from the Crystallography Open Database"}, "ground_state": {"method": "r²SCAN+rVV10", "program": "dft", "energy_above_hull_meV_per_atom": 313, "magnetic_order": "none"}, "notes_on_the_results": {"notes": ["Every transition is moved up by 0.79 eV, which makes the least direct gap 3.20 eV, as in HSE06. That is also its band gap.", "The transition across r²SCAN+rVV10's least direct gap, at the zone-boundary point k = (0.5, 0, 0), is weak: its Kane energy 2|p|²/m is 0.03 eV, as a mean over polarisations. That is summed over the 3 transitions within about 0.03 eV of the lowest. The first transition at that point whose mean Kane energy is 1 eV or more lies 0.93 eV higher.", "Some polarisation reaches 1 per μm at 3.20 eV, and at 3.69 eV all of them do, a spread of 0.49 eV. The first polarisation lies at 40° from b and the last at 33° from b, 71° apart.", "Up to 10 eV, the mean ε₂, smoothed by 0.1 eV, has peaks of 3.7 at 4.1 eV, 3.6 at 5.4 eV, 3.3 at 6.2 eV and 3.1 at 6.7 eV.", "The remaining notes are on the crystal's structure and ground state.", "Its volume ends 7% smaller than in the measured structure from which it began. The calculation leaves out thermal and zero-point expansion."]}, "run_times": {"this_property": ["HSE06 single point with band energies (76 atoms, 12 k-points, bands at 6 k-points): 33 s on 32 vCPUs (Intel Xeon).", "r²SCAN+rVV10 single point with independent-particle optics (76 atoms, 32 k-points, 16-point k-mesh for the optics, 307 bands, k·p interpolation between the k-points): 70 s on 16 vCPUs (Intel Xeon).", "r²SCAN+rVV10 single point with independent-particle optics (76 atoms, 32 k-points, 1 k-point for the optics, 97 empty bands): 63 s on 16 vCPUs (Intel Xeon).", "Together these used 53 vCPU-minutes."]}}